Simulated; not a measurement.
{"formula": "CrTe2", "space_group": "P-3m1", "property": "sound speeds, the Debye temperature, and rough estimates of the thermal conductivity", "method": {"name": "Christoffel's equation for sound, starting from the crystal as relaxed in vdW-DF3-opt2", "program": "VASP 6.6.1", "run_in": "vdW-DF3-opt2", "by_quantity": ["Debye temperature, longitudinal speed of sound, transverse speed of sound: vdW-DF3-opt2, from the elastic constants"], "in_general": "The elastic constants, from strained cells in the ground state's own method, give the speeds and the Debye temperature. Cahill's model gives the conductivity of a glass, and Slack's formula a rough one for the crystal, with no scattering calculated and the anharmonicity guessed from Poisson's ratio. In our test on 51 measured crystals, with r²SCAN's elastic constants, Slack's was typically off by a factor of 2.6, either way. The ground state's own program gives the stresses. Our own scripts fit the elastic constants to them, and apply the published formulas.", "caveats": ["The ground state's runs didn't search the filling of the open d or f shell, so a state of lower energy, perhaps with a gap, may have been missed."]}, "values": {"longitudinal_sound_speed_of_a_polycrystal_in_km/s": 3.2, "shear_sound_speed_of_a_polycrystal_in_km/s": 1.74, "Debye_mean_of_the_sound_speeds_in_km/s": 1.9, "highest_sound_speed_in_any_direction_in_km/s": 3.6, "lowest_sound_speed_in_any_direction_in_km/s": 1.4, "acoustic_impedance_of_a_polycrystal_in_MRayl": 21.7, "Debye_temperature_from_the_elastic_constants_in_K": 193, "least_lattice_thermal_conductivity_at_300_K_by_Cahill's_model_in_W/(m_K)": 0.42, "lattice_thermal_conductivity_at_300_K_by_Slack's_formula_in_W/(m_K)": null}, "structure": {"cell": {"a": 3.795, "c": 6.046}, "sites": [["Cr", "1a", 0, 0, 0], ["Te", "2d", "1/3", "2/3", 0.2561]], "relaxed_in": "vdW-DF3-opt2", "starting_structure": "a calculated one from the Materials Project"}, "notes_on_the_results": {"notes": ["Sound, from the elastic constants by VASP's vdW-DF3-opt2: in a polycrystal 3.20 km/s lengthwise and 1.74 in shear, from a bulk modulus of 42.2 GPa, a shear modulus of 20.4 GPa and a density of 6.76 g/cm³. Its acoustic impedance is 21.7 MRayl.", "The three waves' speeds in km/s are 3.50, 2.19 and 1.40 along a; 2.88, 1.62 and 1.62 along c. Over all directions they range from 1.40 to 3.60.", "Debye temperature: 193 K, from a mean speed of 1.90 km/s, which is over the single crystal's directions and weights the slowest waves most.", "Cahill's model gives 0.42 W/(m K) at 300 K for the conductivity that its lattice would have as a glass, which is roughly the least that it could have.", "In vdW-DF3-opt2 it is a metal, whose electrons carry and scatter heat, so Slack's estimate is left out."]}, "run_times": {"this_calculation": ["The learned potential PET-OMat, finite-difference Hessian to precondition DFT's relaxation, 5 runs (3 atoms): 11 to 12 s each on 4 vCPUs (AMD EPYC), summing to 57 s.", "VASP, vdW-DF3-opt2 relaxation in a fixed cell for the elastic constants, 5 runs (3 atoms, 4,332 k-points, spin-polarised): from 4.8 min (2 steps) to 23 min (3 steps) on 16 vCPUs (AMD EPYC), summing to 87 min.", "Together these used 23 vCPU-hours."]}}